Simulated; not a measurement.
{"formula": "PbPuO5", "space_group": "C2/c", "property": "effective masses", "method": {"name": "r²SCAN without spin–orbit coupling or phonons, as the bare bands' conductivity masses, averaged over each edge's carriers at 300 K", "program": "The DFT code and BoltzTraP2 26.3.1", "known_error": "We have no test on magnets or on bands as narrow as its electrons', whose masses depend strongly on the functional, and whose real carriers often hop as small polarons."}, "notes": ["A carrier's mass is the harmonic mean over directions.", "The distance to the next band is the least at one k-point, among the states within 0.1 eV of the edge.", "A density-of-states mass is that of one band with both spins which would hold as many carriers.", "The moments are held in their order, which a real crystal may have lost at 300 K. Another order, even of nearly the same energy, can halve or double a heavy mass.", "In reality an actinide's 5f bands are much changed by spin–orbit coupling and by correlation, which are left out, so the figures for any edge that is made of them are only a rough guide.", "Coordinates of k are in the reciprocal axes of the conventional cell.", "The remaining notes are on the crystal's structure and ground state.", "With spin–orbit coupling a gap in r²SCAN is usually too narrow, so it needn't be nearer the real one than the gap without.", "r²SCAN can choose the wrong magnetic order, or give one to a crystal that really has none."], "caution": "Some of these results are doubtful; see the notes after them.", "structure": {"cell": {"a": 9.608, "b": 6.675, "c": 8.444, "beta": 115.9}, "sites": [["Pb", "4e", 0, 0.442, 0.25], ["Pu", "4a", 0, 0, 0], ["O", "4e", 0, 0.0873, 0.25], ["O", "8f", 0.0195, 0.2782, 0.9736], ["O", "8f", 0.2106, 0.0334, 0.61]], "relaxed_in": "r²SCAN", "starting_structure": "a calculated one from the Alexandria database"}, "values": {"electron_mass_mₑ": 7.9, "electron_masses_by_direction_mₑ": {"at 4° from the normal to the bc plane": 3.2, "at 4° from c": 27, "along b": 38}, "electron_density_of_states_mass_mₑ": 8.4, "effective_density_of_conduction_states_at_300_K_per_cm3": 6.1e+20, "conduction_bottom_at": "Γ", "distance_to_the_next_conduction_band_of_its_spin_eV": 0.0, "distance_to_the_conduction_bottom_of_the_other_spin_eV": 0.24, "hole_mass_mₑ": 2.7, "hole_masses_by_direction_mₑ": {"along b": 1.5, "normal to the bc plane": 3.6, "along c": 6.7}, "hole_density_of_states_mass_mₑ": 3.4, "effective_density_of_valence_states_at_300_K_per_cm3": 1.6e+20, "valence_top_at": "near k = (0.18, 0, −0.28)", "distance_to_the_next_valence_band_of_its_spin_eV": 0.0, "distance_to_the_valence_top_of_the_other_spin_eV": 0.03}, "ground_state": {"method": "r²SCAN", "program": "dft", "energy_above_hull_meV_per_atom": 228, "magnetic_order": "ferrimagnetic"}, "notes_on_the_results": {"notes": ["The conduction band comes within 0.02 eV of its bottom at a point near k = (0.18, 0, −0.28) too.", "HSE06 puts the valence top at Γ, so the holes' masses may differ from these.", "The gap of these bands, 0.50 eV, is well under HSE06's, 1.89, so their edges may be other states than the real ones, or have other shapes.", "The remaining notes are on the crystal's structure and ground state.", "Where a spin is spread over several atoms, as here, the gap in r²SCAN was typically about half of HSE06's in our tests."]}, "run_times": {"this_property": ["r²SCAN single point with band energies, 6 runs (14 atoms, 180 k-points, spin-polarised): from 57 s (bands at 1 k-point) to 2.0 min (bands at 320 k-points) on 16 vCPUs (Intel Xeon), summing to 9.4 min.", "BoltzTraP2, band interpolation and Boltzmann transport (14 atoms, 12 bands, 576 irreducible k-points): 13 s on 4 vCPUs (Intel Xeon).", "Together these used 2.5 vCPU-hours."]}}